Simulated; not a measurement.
{"formula": "LaAuSn", "space_group": "P6_3/mmc", "property": "relaxed structure and formation energy", "method": {"name": "r²SCAN", "program": "our DFT code", "known_error": "On alloys and other crystals with few anions or none in our tests, it missed measured formation enthalpies by 0.05 eV per atom and volumes by 1.5% on average. Its competing phases and elements may have used any of our builds. Put on one zero, their energies agreed within 0.13 meV per atom in nine of ten, but about one magnetic run in fifty ended in another state."}, "notes": ["A learned potential took the relaxation's first steps, and DFT finished it. No distortion of lower symmetry was looked for, except any that an order of spins or orbitals brings, so the crystal may be unstable against one.", "The values with spin–orbit coupling rest on a further run, with no atom moved. All the others leave it out. In our tests on six compounds, our DFT code and VASP differed by 0.01 eV per atom on average in the coupling's effect on the formation energy.", "The hull is built from a list of measured and predicted phases of these elements, in the same method. Most of those were relaxed by a learned potential and then loosely by DFT, which in a few left the potential's cell as it was.", "In our tests the cohesive energies of 22 transition metals missed by 0.4 eV per atom on average, and a compound carries its elements' errors in proportion.", "The states at the Fermi level are averaged over about 0.1 eV.", "The formation energy is relative to double hcp La, fcc Au and grey Sn.", "r²SCAN puts grey tin, the reference for Sn, about 0.1 eV per atom too far below white tin, the metal (against the real difference in Mehl et al., arXiv:2010.07168). So a metal's formation energy can be about 0.1 eV too high for each Sn atom, as our fit to measured intermetallics also finds, with a wide scatter. That changes its energy above the hull only where elemental Sn is a competing phase."], "structure": {"cell": {"a": 4.716, "c": 8.384}, "sites": [["La", "2a", 0, 0, 0], ["Au", "2c", "1/3", "2/3", 0.25], ["Sn", "2d", "1/3", "2/3", 0.75]], "relaxed_in": "r²SCAN", "before_relaxation": {"source": "a calculated one from the Open Quantum Materials Database", "space_group": "P6_3/mmc", "cell": {"a": 4.756, "c": 8.241}, "sites": [["La", "2a", 0, 0, 0], ["Au", "2c", "1/3", "2/3", 0.25], ["Sn", "2d", "1/3", "2/3", 0.75]]}}, "values": {"formation_energy_eV_per_atom": -0.938, "energy_above_hull_meV_per_atom": 18, "cohesive_energy_eV_per_atom": 4.48, "band_gap_eV": 0.0, "states_at_fermi_level_per_eV_per_atom": 0.23, "unenhanced_sommerfeld_coefficient_mJ_per_K2_per_mol_of_atoms": 0.54, "density_g_per_cm3": 9.35, "volume_Å3_per_atom": 26.92, "magnetic_order": "none", "formation_energy_with_spin_orbit_eV_per_atom": -0.952, "band_gap_with_spin_orbit_eV": 0.0, "states_at_fermi_level_with_spin_orbit_per_eV_per_atom": 0.25, "dimensions_of_bonding": 3, "is_polar": false, "nearest_neighbours_Å": {"Au–Sn": 2.72, "La–Au": 3.44}, "neighbours": {"La": "6 Au at 3.44 Å and 6 Sn at 3.44 Å", "Au": "3 Sn at 2.72 Å and 6 La at 3.44 Å", "Sn": "3 Au at 2.72 Å and 6 La at 3.44 Å"}, "lowest_mixture_of_other_formulas": [{"formula": "La3Au4Sn2", "space_group": "C2/m", "share_of_atoms": 0.562, "formation_energy_eV_per_atom": -0.916, "structure_is_from": "Alexandria"}, {"formula": "La3Au4Sn4", "space_group": "Immm", "share_of_atoms": 0.229, "formation_energy_eV_per_atom": -0.812, "structure_is_by_analogy": true}, {"formula": "La2Sn3", "space_group": "P-1", "share_of_atoms": 0.208, "formation_energy_eV_per_atom": -0.837, "structure_is_from": "the Materials Project"}], "energy_above_that_mixture_meV_per_atom": -62}, "notes_on_the_results": {"notes": ["The crystal lies 18 meV per atom above another structure of this formula, one from the Materials Project in space group P6_3mc. That structure has a formation energy of −0.956 eV per atom and 26.4 Å³ per atom, and is listed with 6 atoms in its primitive cell. On its own mesh of k-points, that structure's gap is zero in r²SCAN. The Materials Project or the COD lists a sample in that space group.", "The relaxed crystal is itself among the listed phases, one built by analogy.", "No lower state came from starting with parallel spins.", "It has no gap, as the valence and conduction bands overlap, by at least 0.44 eV.", "With spin–orbit coupling it has no gap, as the valence and conduction bands overlap by at least 0.31 eV. Without it there is none, as they overlap by at least 0.44 eV. The two overlaps come from different k-points, so a change in them needn't all be the coupling's."]}, "run_times": {"relaxation_and_ground_state": ["The learned potential PET-MAD, first guess at the structure, which DFT may not use (6 atoms): 11 s on 4 vCPUs (AMD EPYC).", "Our DFT code, r²SCAN single point, 5 runs (6 atoms): from 6 s (75 k-points, spin-polarised) to 10 s (726 k-points) on 4 vCPUs, summing to 41 s.", "Our DFT code, r²SCAN relaxation (6 atoms, 320 k-points, 4 steps): 12 s on 4 vCPUs (AMD EPYC).", "Our DFT code, r²SCAN single point with band energies, 3 runs (6 atoms, 405 k-points): from 11 s (bands at 20 k-points) to 19 s (bands at 128 k-points) on 4 vCPUs (AMD EPYC), summing to 41 s.", "Our DFT code, r²SCAN single point with band energies (6 atoms, 405 k-points, bands at 373 k-points): 7 s on 16 vCPUs (Intel Xeon).", "Our DFT code, r²SCAN single point with density of states (6 atoms, 144 k-points, 1,152-point k-mesh for the density of states): 15 s on 4 vCPUs (AMD EPYC).", "Our DFT code, r²SCAN+SOC single point with density of states (6 atoms, 144 k-points, 1,152-point k-mesh for the density of states): 14 s on 16 vCPUs (AMD EPYC).", "Our DFT code, r²SCAN+SOC single point with band energies (6 atoms, 144 k-points, bands at 11 k-points): 21 s on 4 vCPUs (AMD EPYC).", "Together these used 15 vCPU-minutes."]}}